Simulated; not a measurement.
{"formula": "CuF", "space_group": "F-43m", "property": "relaxed structure and ground state", "method": {"name": "r²SCAN+D4", "program": "dft", "in_general": "The crystal is relaxed with density functional theory in a plane-wave PAW code, using r²SCAN+D4, with spin. That is r²SCAN, a meta-GGA functional, with the D4 correction for dispersion forces. DFT starts from a learned potential's guess (PET-MAD or PET-OMat) where that lies near the starting structure, and from the starting structure too where the guess goes far. A few collinear magnetic orders are tried wherever a moment survives, and the relaxation keeps the starting symmetry unless such an order lowers it. All this is at 0 K, for perfectly ordered crystals, without zero-point energy, spin–orbit coupling or a Hubbard U. D4 adds an attraction between pairs of atoms, whose strength goes by their elements, their numbers of neighbours and their estimated charges, and a term for triples. For many elements the pairs' strength can change abruptly with the number of neighbours, which put steps of up to 40 meV per atom in the energies of their measured crystals as we scaled the cells. Such steps turned up with Be, Na, Mg, K, Ca, Cr, Mn, Fe, Co, Ni, Rb, Sr, Tc, Ru, Pd, In, Sn, Cs, Ba, Eu, Re, Os, Tl and Pb, though seldom with some of them. Smaller ones, of up to about 7 meV per atom, also turned up with some of the other elements, most often Mo and W.", "caveats": ["This zinc-blende CuF rests on an early report, and its existence is doubted."]}, "structure": {"cell": {"a": 4.763}, "sites": [["Cu", "4a", 0, 0, 0], ["F", "4c", 0.25, 0.25, 0.25]], "relaxed_in": "r²SCAN+D4", "starting_structure": "a calculated one from the Materials Project", "before_relaxation": {"space_group": "F-43m", "cell": {"a": 4.847}, "sites": [["Cu", "4a", 0, 0, 0], ["F", "4c", 0.25, 0.25, 0.25]]}}, "values": {"volume_Å3_per_atom": 13.51, "density_g_per_cm3": 5.07, "formation_energy_eV_per_atom": -0.909, "band_gap_eV": 0.0, "magnetic_order": "none"}, "notes_on_the_results": {"notes": ["Relaxed CuF: space group F-43m, 2 atoms in the primitive cell, 13.51 Å³ per atom, 5.07 g/cm³", "Neighbours: Cu has 4 F at 2.06 Å [CuF₄ tetrahedron]. F has 4 Cu at 2.06 Å. The shortest Cu–Cu distance is 3.37 Å.", "Formation energy: −0.909 eV per atom, from fcc Cu (space group Fm-3m) and F₂ molecules.", "Magnetism: no moments. No lower state came from starting with parallel or opposed spins. The first, coarse run had moments, which died in the relaxation.", "Band gap (r²SCAN+D4): none, so it is a metal. The density of states at the Fermi level, averaged over about 0.1 eV, is 0.66 per eV per atom."]}, "run_times": {"this_calculation": ["The learned potential PET-MAD, first guess at the structure, which DFT may not use (2 atoms): 13 s on 4 vCPUs (Intel Xeon).", "r²SCAN+D4 single point, 7 runs: from 1 s (2 atoms, 9×9×9 k-mesh, light settings) to 12 s (4 atoms, 432 k-points, spin-polarised, light settings) on 4 vCPUs, summing to 35 s.", "r²SCAN+D4 relaxation, 2 runs (2 atoms): 25 s (20×20×20 k-mesh, 2 steps) and 94 s (15×15×15 k-mesh, spin-polarised, 4 steps) on 4 vCPUs (Intel Xeon).", "r²SCAN+D4 single point with band energies (2 atoms, 12×12×12 k-mesh, bands at 256 k-points): 4 s on 4 vCPUs (AMD EPYC).", "Together these used 11 vCPU-minutes."]}}